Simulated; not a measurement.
{"material": "amorphous SiO₂/largely crystalline HfO₂ with an oxide layer of 75% Ba and 25% Mg", "family": "dipole layers between amorphous silica and largely crystalline hafnia", "design": {"dopant": "Ba", "codopant": "Mg", "share": 25}, "added_cations_1e14_per_cm2": {"Ba": 5.44, "Mg": 1.81}, "method": "Learned potentials made this structure. NEP89 quenched the two films, and PET-MAD relaxed them, and then, with every mass set to 25 u, melted the middle of the stack at 5000 K, held it at 3200 K for 4.5 ps, cooled it to 1400 K in 9 ps and then to 100 K, and relaxed it. r²SCAN at 500 eV (PAW, Γ point, dipole correction) then relaxed it for up to 12 steps, towards 0.12 eV/Å. Atoms tagged 0 stayed where the potentials put them, and those tagged 2 moved as one body. The undoped stacks' and crystalline oxides' values were calculated beforehand in the DFT code, with the same PAW files. A threshold shift is the vacuum step of a blank, which is the same stack with a layer of HfO₂, less this stack's.", "check_against_measurements": "This method missed its check: for six elements, differences between mean shifts were 0.32 V off, where 0.25 was allowed and predicting no change gives 0.44. That supports a large change's direction, and not its size. The other quantities are unchecked. No measured shift was compared for Ba.", "limits": "There is no silicon channel, gate metal or fixed charge, and the layer was put at the interface by hand. The potentials have no explicit long-range electrostatics. PET-MAD's energies favour large dipoles more than r²SCAN's do, so it probably exaggerates differences between layers. The slab's free faces can set its gap. The melt's height is fixed by an assumed volume for each oxide, which the added thickness mostly repeats.", "note": "This is one small glass. Its step scatters from glass to glass by 0.6 to 1.2 V, depending on the layer, so only the mean of many is a prediction. A state's shares are as the DFT code divides it among the atoms, and another division would give other shares.", "zero_of_the_shifts": "The blank only adds HfO₂ to HfO₂, which should shift nothing, yet its vacuum step lies 0.26 ± 0.05 V from that of the stack with no layer, for an unknown cause. So the zero of these shifts is unsure by about that much, and those from the blank were mostly more negative than the measured ones.", "threshold_shift_of_all_cells_V": {"mean": -1.314, "standard_error": 0.082, "cells": 126, "mean_from_the_stack_with_no_layer": -1.048}, "r2SCAN": {"vacuum_step_hafnia_less_silica_eV": 1.233, "slab_gap_eV": 3.054, "highest_filled_state_shares": {"O": 0.95, "Si": 0.0, "Hf": 0.04, "Ba": 0.0, "Mg": 0.0}, "lowest_empty_state_shares": {"O": 0.71, "Si": 0.24, "Hf": 0.0, "Ba": 0.04, "Mg": 0.01}, "threshold_shift_V": -2.893, "largest_force_left_eV_per_angstrom": 0.118, "dopants": {"Ba": {"effective_coordination_number": 4.91, "oxygen_bond_angstrom": 2.694, "share_of_its_oxygens_on_Si": 0.48, "share_of_its_oxygens_on_Hf": 0.55}, "Mg": {"effective_coordination_number": 4.3, "oxygen_bond_angstrom": 2.019, "share_of_its_oxygens_on_Si": 1.0, "share_of_its_oxygens_on_Hf": 0.11}}, "Si_O_Si_bridges": 43, "oxygens_on_one_Si": 11, "O_O_bonds": 0}, "structure_from_the_learned_potentials": {"cell_angstrom": [10.5, 10.5, 29.0], "elements": "O O O O O O Si O O O O Si O Si O O O O O O Si Si O O O Si O O Si Si O O Si O O O Si Si O O O Si O Si O Si O O O O O Si Si Si O O Si Si O Si O Si O Si O O O Si O O O Si O Hf Hf O O Hf O Hf Hf O O Hf O O Hf O O O O O Hf Hf Hf O O O O O O Hf O Hf O O O Hf O Hf O Hf Hf Hf O O Hf O O O O O O Hf O O O O O O O O Hf O O O Hf Hf O O Hf Hf O O Ba Ba O O O O Mg O O Ba O O Ba Ba Mg Ba", "tags": "0111001010010010101010111001010000101100101101000110011100100100110111011222112211222222211111112221222212221112211111212111122211211221212221111111111111111111", "positions_angstrom": [[5.513, 0.102, 5.388], [9.877, 0.662, 9.778], [9.872, 6.08, 12.354], [6.054, 7.22, 10.197], [1.048, 9.253, 6.152], [4.401, 6.578, 8.276], [4.3, 3.913, 9.555], [0.268, 1.223, 5.347], [5.004, 0.965, 12.336], [9.171, 1.807, 7.333], [7.974, 6.078, 5.219], [4.929, 2.066, 13.613], [6.774, 4.021, 6.197], [9.333, 6.546, 7.96], [7.605, 1.116, 11.981], [2.059, 8.61, 8.465], [0.297, 8.61, 10.302], [5.366, 3.629, 8.279], [9.286, 6.303, 9.583], [2.837, 3.448, 8.838], [4.932, 7.794, 9.198], [8.251, 4.642, 5.997], [3.858, 5.342, 10.344], [8.156, 7.611, 11.555], [5.725, 3.441, 13.596], [6.03, 10.327, 8.402], [4.247, 4.987, 6.234], [6.284, 0.313, 9.916], [10.263, 1.562, 8.485], [2.162, 8.626, 10.092], [8.074, 7.434, 7.406], [4.642, 2.486, 5.98], [9.298, 1.867, 5.713], [9.106, 3.44, 5.275], [10.339, 10.171, 12.285], [2.879, 0.58, 5.887], [6.305, 0.316, 11.592], [2.477, 5.726, 11.148], [4.71, 0.629, 7.861], [7.489, 8.835, 5.292], [3.28, 2.392, 13.495], [4.408, 0.924, 6.271], [2.176, 7.322, 11.257], [2.114, 3.291, 12.752], [7.22, 0.104, 7.348], [9.606, 6.408, 14.11], [5.75, 8.758, 8.165], [9.016, 5.047, 7.386], [2.831, 7.26, 6.331], [1.894, 2.713, 11.204], [1.973, 10.21, 10.68], [1.318, 0.357, 6.267], [1.547, 7.996, 7.058], [1.536, 3.516, 9.836], [0.742, 3.177, 13.52], [1.279, 5.065, 10.245], [7.268, 7.373, 5.972], [4.265, 6.544, 6.654], [6.217, 9.242, 12.049], [5.257, 3.793, 6.666], [1.049, 0.831, 7.804], [6.52, 7.708, 11.656], [5.643, 7.14, 6.012], [7.098, 10.354, 5.736], [5.204, 3.321, 10.731], [3.873, 8.616, 10.082], [0.276, 7.023, 7.34], [0.301, 10.195, 10.761], [10.21, 7.92, 14.139], [0.175, 3.0, 9.111], [8.124, 0.929, 5.075], [8.759, 6.098, 11.127], [2.301, 1.473, 18.61], [0.415, 1.881, 23.494], [0.416, 7.136, 23.493], [5.668, 3.034, 23.916], [8.943, 3.131, 16.518], [8.941, 3.531, 18.558], [9.169, 8.286, 23.917], [9.166, 9.721, 22.389], [0.093, 3.375, 15.448], [6.657, 10.464, 17.716], [2.16, 8.284, 23.919], [7.415, 7.138, 23.498], [7.415, 0.632, 21.908], [3.915, 0.632, 21.906], [2.166, 4.47, 22.396], [5.666, 8.285, 23.925], [9.166, 5.844, 23.866], [3.581, 4.482, 18.138], [5.392, 1.192, 14.924], [0.602, 7.301, 18.096], [3.996, 8.792, 19.628], [0.612, 0.422, 19.652], [7.264, 0.41, 19.573], [8.901, 7.211, 19.631], [7.419, 3.358, 22.101], [3.916, 5.883, 21.911], [0.419, 5.875, 21.913], [4.517, 8.522, 14.841], [0.417, 3.349, 22.104], [3.915, 7.134, 23.497], [5.663, 0.594, 23.863], [2.164, 9.719, 22.388], [4.172, 9.065, 17.718], [0.416, 8.599, 22.094], [2.168, 5.842, 23.867], [5.667, 4.474, 22.392], [1.69, 3.049, 16.574], [1.839, 3.443, 18.633], [0.464, 10.224, 17.78], [5.665, 9.722, 22.394], [9.169, 4.472, 22.395], [7.254, 6.043, 19.814], [5.747, 4.611, 20.311], [9.095, 4.714, 20.279], [1.655, 0.913, 16.705], [5.653, 9.855, 20.284], [2.164, 3.031, 23.924], [6.944, 8.937, 15.538], [3.916, 3.357, 22.107], [5.478, 7.105, 19.574], [2.12, 4.621, 20.287], [4.019, 5.542, 19.797], [0.228, 1.255, 15.335], [9.164, 0.591, 23.861], [3.916, 8.606, 22.108], [0.415, 0.625, 21.91], [7.574, 5.05, 18.14], [7.497, 2.276, 19.113], [7.414, 5.884, 21.913], [0.266, 4.692, 18.237], [5.222, 9.955, 16.219], [9.166, 3.033, 23.921], [5.664, 5.843, 23.866], [2.217, 9.747, 20.256], [7.416, 1.888, 23.49], [0.18, 6.224, 19.62], [7.415, 8.606, 22.107], [2.164, 0.589, 23.86], [3.915, 1.884, 23.492], [6.136, 7.239, 14.773], [3.132, 0.083, 15.794], [9.139, 10.189, 19.985], [2.9, 9.912, 13.366], [2.738, 6.973, 16.694], [10.447, 5.358, 14.976], [7.674, 4.94, 11.249], [5.286, 6.03, 15.939], [5.839, 6.703, 12.723], [5.857, 4.689, 12.133], [2.585, 4.885, 12.548], [8.032, 6.399, 14.46], [7.608, 2.821, 9.877], [0.025, 2.319, 19.264], [2.866, 7.141, 19.461], [8.644, 0.295, 14.246], [9.068, 8.488, 17.398], [10.163, 8.167, 12.212], [5.931, 3.74, 16.628]]}, "structure_after_r2SCAN": {"cell_angstrom": [10.5, 10.5, 29.0], "elements": "O O O O O O Si O O O O Si O Si O O O O O O Si Si O O O Si O O Si Si O O Si O O O Si Si O O O Si O Si O Si O O O O O Si Si Si O O Si Si O Si O Si O Si O O O Si O O O Si O Hf Hf O O Hf O Hf Hf O O Hf O O Hf O O O O O Hf Hf Hf O O O O O O Hf O Hf O O O Hf O Hf O Hf Hf Hf O O Hf O O O O O O Hf O O O O O O O O Hf O O O Hf Hf O O Hf Hf O O Ba Ba O O O O Mg O O Ba O O Ba Ba Mg Ba", "tags": "0111001010010010101010111001010000101100101101000110011100100100110111011222112211222222211111112221222212221112211111212111122211211221212221111111111111111111", "positions_angstrom": [[5.513, 0.102, 5.388], [9.858, 0.664, 9.766], [9.855, 6.137, 12.318], [6.042, 7.211, 10.168], [1.048, 9.253, 6.152], [4.401, 6.578, 8.276], [4.301, 3.903, 9.553], [0.268, 1.223, 5.347], [4.912, 0.979, 12.234], [9.171, 1.807, 7.333], [7.974, 6.078, 5.219], [4.872, 2.064, 13.533], [6.774, 4.021, 6.197], [9.333, 6.546, 7.96], [7.532, 1.103, 12.014], [2.059, 8.61, 8.465], [0.287, 8.617, 10.321], [5.366, 3.629, 8.279], [9.282, 6.339, 9.573], [2.837, 3.448, 8.838], [4.92, 7.804, 9.194], [8.251, 4.642, 5.997], [3.85, 5.332, 10.327], [8.106, 7.636, 11.527], [5.69, 3.424, 13.529], [6.03, 10.327, 8.402], [4.247, 4.987, 6.234], [6.297, 0.31, 9.906], [10.263, 1.562, 8.485], [2.144, 8.635, 10.094], [8.074, 7.434, 7.406], [4.642, 2.486, 5.98], [9.298, 1.867, 5.713], [9.106, 3.44, 5.275], [10.274, 10.215, 12.27], [2.879, 0.58, 5.887], [6.242, 0.306, 11.582], [2.47, 5.736, 11.122], [4.71, 0.629, 7.861], [7.489, 8.835, 5.292], [3.227, 2.416, 13.457], [4.408, 0.924, 6.271], [2.197, 7.329, 11.227], [2.075, 3.316, 12.712], [7.22, 0.104, 7.348], [9.526, 6.418, 14.073], [5.75, 8.758, 8.165], [9.016, 5.047, 7.386], [2.831, 7.26, 6.331], [1.892, 2.724, 11.168], [1.945, 10.232, 10.648], [1.318, 0.357, 6.267], [1.547, 7.996, 7.058], [1.531, 3.532, 9.815], [0.658, 3.243, 13.39], [1.274, 5.083, 10.208], [7.268, 7.373, 5.972], [4.265, 6.544, 6.654], [6.145, 9.235, 12.02], [5.257, 3.793, 6.666], [1.049, 0.831, 7.804], [6.47, 7.705, 11.635], [5.643, 7.14, 6.012], [7.098, 10.354, 5.736], [5.215, 3.321, 10.721], [3.864, 8.645, 10.062], [0.276, 7.023, 7.34], [0.279, 10.207, 10.768], [10.076, 7.948, 14.143], [0.177, 3.006, 9.087], [8.124, 0.929, 5.075], [8.739, 6.13, 11.112], [2.199, 1.465, 18.453], [0.284, 1.873, 23.272], [0.285, 7.128, 23.27], [5.538, 3.026, 23.694], [8.837, 3.022, 16.295], [8.818, 3.507, 18.337], [9.039, 8.278, 23.695], [9.036, 9.713, 22.166], [0.025, 3.38, 15.337], [6.519, 10.533, 17.53], [2.03, 8.276, 23.696], [7.284, 7.129, 23.275], [7.284, 0.624, 21.686], [3.784, 0.624, 21.684], [2.035, 4.462, 22.174], [5.535, 8.277, 23.703], [9.035, 5.835, 23.644], [3.448, 4.474, 17.944], [5.352, 1.151, 14.798], [0.464, 7.245, 17.912], [3.87, 8.78, 19.453], [0.486, 0.409, 19.458], [7.141, 0.441, 19.413], [8.786, 7.178, 19.476], [7.288, 3.35, 21.879], [3.785, 5.875, 21.688], [0.288, 5.867, 21.691], [4.436, 8.486, 14.681], [0.286, 3.341, 21.881], [3.784, 7.126, 23.275], [5.532, 0.586, 23.64], [2.034, 9.711, 22.165], [4.056, 9.029, 17.54], [0.285, 8.591, 21.872], [2.038, 5.834, 23.645], [5.536, 4.466, 22.169], [1.648, 3.034, 16.394], [1.714, 3.432, 18.45], [0.362, 10.212, 17.574], [5.534, 9.714, 22.171], [9.039, 4.464, 22.173], [7.126, 6.021, 19.602], [5.622, 4.591, 20.068], [8.98, 4.678, 20.048], [1.584, 0.905, 16.553], [5.534, 9.853, 20.058], [2.033, 3.023, 23.702], [6.848, 8.858, 15.491], [3.785, 3.349, 21.884], [5.362, 7.092, 19.38], [1.968, 4.636, 20.067], [3.894, 5.546, 19.602], [0.212, 1.27, 15.136], [9.034, 0.583, 23.639], [3.786, 8.597, 21.886], [0.284, 0.617, 21.687], [7.486, 5.045, 17.906], [7.344, 2.301, 18.902], [7.284, 5.876, 21.691], [0.142, 4.648, 17.981], [5.139, 9.926, 16.105], [9.035, 3.025, 23.699], [5.533, 5.835, 23.643], [2.084, 9.726, 20.032], [7.285, 1.88, 23.268], [0.05, 6.166, 19.432], [7.284, 8.598, 21.884], [2.034, 0.581, 23.637], [3.784, 1.876, 23.27], [6.033, 7.186, 14.717], [3.085, 0.103, 15.665], [9.005, 10.19, 19.754], [2.822, 9.903, 13.32], [2.596, 6.916, 16.527], [10.402, 5.381, 14.911], [7.661, 4.967, 11.223], [5.167, 5.989, 15.867], [5.768, 6.682, 12.658], [5.841, 4.703, 12.118], [2.564, 4.906, 12.524], [7.944, 6.352, 14.337], [7.651, 2.785, 9.998], [-0.101, 2.297, 19.034], [2.75, 7.131, 19.232], [8.493, 0.389, 14.376], [8.951, 8.475, 17.295], [10.02, 8.247, 12.239], [5.728, 3.655, 16.642]]}, "run_times": ["melt and quench of 2 cells with the learned potential PET-MAD, 64 runs (160 atoms): 1,938 to 5,224 s each on 4 vCPUs (AMD EPYC, Intel Xeon).", "r²SCAN relaxation, 127 runs (160 atoms): 118 to 1,087 s each on 16 vCPUs (AMD EPYC, Intel Xeon).", "HSE06 single point, 4 runs (160 atoms): 480 to 941 s each on 16 vCPUs (AMD EPYC, Intel Xeon)."]}